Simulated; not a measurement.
{"formula": "RbV3O8", "space_group": "P2_1/m", "property": "surface energy and band edges", "of": {"face": "(0 0 1)", "termination": "Rb, with 2 O at 0.88 Å beneath it as cut"}, "method": {"name": "r²SCAN on a slab, with HSE06 for the band edges that are marked so", "program": "dft", "known_error": "In our tests on ten faces, ionisation energies were on average 0.4 eV off in HSE06 and 0.8 in r²SCAN, and up to 1.1 and 1.7 too low (MgO), and seven faces' affinities 0.3 and 0.4 eV off on average, and up to 0.9 and 1.2; the surface energy is untested."}, "notes": ["The cut breaks 23.7 Rb–O (2.87 to 3.62 Å) bonds per nm², for the two new faces together.", "The slab is bare and stoichiometric. A learned potential (PET-OMat) chose its cut and starting positions, from which r²SCAN relaxed it, with its middle held. A reconstruction may have been missed.", "The remaining notes are on the crystal's structure and ground state.", "In our tests on thirteen oxides of pentavalent V, the gap in r²SCAN was from 13% narrower than the measured one to 30% wider, and more often wider."], "caution": "The crystal's structure or ground state is in some doubt; see the notes after the results.", "values": {"surface_energy_J_per_m2": 0.19, "ionisation_energy_eV": 6.07, "electron_affinity_eV": 3.76, "ionisation_energy_hse06_eV": 6.8, "electron_affinity_hse06_eV": 3.34, "gap_at_face_eV": 2.31, "tensile_surface_stress_averaged_over_directions_N_per_m": 0.2, "outer_atoms_move_out_from_slab_middle_A": {"Rb": -0.28}}, "structure": {"cell": {"a": 5.01, "b": 8.426, "c": 7.934, "beta": 97.01}, "sites": [["Rb", "2e", 0.0571, 0.25, 0.4391], ["V", "2e", 0.0768, 0.25, 0.9296], ["V", "4f", 0.4386, 0.5548, 0.1814], ["O", "2e", 0.4189, 0.25, 0.749], ["O", "2e", 0.8871, 0.25, 0.0759], ["O", "4f", 0.1138, 0.6006, 0.2237], ["O", "4f", 0.3186, 0.088, 0.9949], ["O", "4f", 0.435, 0.5627, 0.6729]], "relaxed_in": "r²SCAN", "starting_structure": "a calculated one from the Materials Project", "slab": {"atoms": 72, "thickness_A": 23.6, "surface_cell": {"a": 5.01, "b": 8.43, "gamma": 90.0}}}, "ground_state": {"method": "r²SCAN", "program": "dft", "energy_above_hull_meV_per_atom": 0, "magnetic_order": "none"}, "notes_on_the_results": {"notes": ["The remaining notes are on the crystal's structure and ground state.", "Learned potentials relaxed some other structures of this formula and put them higher, and DFT didn't calculate them, so one may still be lower."]}, "run_times": {"this_property": ["The learned potential PET-OMat, first guess at the structure, which DFT may not use (24 atoms): 16 s on 4 vCPUs (Intel Xeon).", "The learned potential PET-OMat, screening and relaxations of candidate slabs, 3 runs (at most 128 atoms): from 2.8 min (1 face) to 7.8 min (13 faces) on 16 vCPUs, summing to 14 min.", "r²SCAN relaxation in a fixed cell (48 atoms, 8 k-points, cell with vacuum, 5 steps): 2.0 min on 4 vCPUs (Intel Xeon Platinum 8488C).", "r²SCAN single point, 3 runs: from 14 s (24 atoms, 40 k-points) to 40 s (48 atoms, 12 k-points, cell with vacuum) on 4 vCPUs, summing to 81 s.", "r²SCAN relaxation in a fixed cell, 7 runs (cell with vacuum): from 35 s (72 atoms, 8 k-points, 2 steps) to 2.4 min (72 atoms, 8 k-points, 9 steps) on 16 vCPUs, summing to 6.7 min.", "r²SCAN single point, 10 runs (cell with vacuum): from 9 s (48 atoms, 6 k-points) to 71 s (72 atoms, 8 k-points) on 16 vCPUs (Intel Xeon), summing to 4.3 min.", "r²SCAN single point, 2 runs: 24 s (24 atoms, 36 k-points) and 60 s (48 atoms, 6 k-points, cell with vacuum) on 4 vCPUs (Intel Xeon).", "r²SCAN single point with band energies, 4 runs (72 atoms, cell with vacuum): from 78 s (12 k-points, bands at 22 k-points) to 2.8 min (12 k-points, bands at 29 k-points) on 16 vCPUs (Intel Xeon), summing to 7.2 min.", "r²SCAN single point with band energies, 2 runs (24 atoms, bands at 1 k-point): 22 s (24 k-points) and 28 s (36 k-points) on 4 vCPUs (Intel Xeon).", "HSE06 single point with band energies (24 atoms, 36 k-points, bands at 2 k-points): 37 s on 16 vCPUs (Intel Xeon).", "HSE06 single point, 4 runs (48 atoms, 6 k-points, cell with vacuum): 45 s to 2.9 min each on 16 vCPUs, summing to 5.9 min.", "Together these used 11 vCPU-hours.", "These runs were for 4 cuts of its faces together."]}}